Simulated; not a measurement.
{"formula": "CoNiPt", "space_group": "P2_1/m", "property": "relaxed structure and formation energy", "method": {"name": "r²SCAN", "program": "dft", "known_error": "On magnetic metals in our tests, it missed measured formation enthalpies by 0.08 eV per atom and volumes by 2% on average. Its competing phases and elements may have used any of our builds. Put on one zero, their energies agreed within 0.13 meV per atom in nine of ten, but about one magnetic run in fifty ended in another state."}, "notes": ["A learned potential took the relaxation's first steps, and DFT finished it. No distortion of lower symmetry was looked for, except any that an order of spins or orbitals brings, so the crystal may be unstable against one.", "The values with spin–orbit coupling rest on a further run, with no atom moved and the spins started along c. All the others leave it out.", "The hull is built from a list of measured and predicted phases of these elements, in the same method. Most of those were relaxed by a learned potential and then loosely by DFT, which in a few left the potential's cell as it was.", "In our tests the cohesive energies of 22 transition metals missed by 0.4 eV per atom on average, and a compound carries its elements' errors in proportion.", "The states at the Fermi level are averaged over about 0.1 eV.", "The formation energy is relative to ferromagnetic fcc Co (lower in r²SCAN than its usual form), ferromagnetic fcc Ni and fcc Pt.", "r²SCAN puts the magnetic metals Cr, Fe and Co too low in energy beside many of their compounds, so one that has been made can seem unstable, most of all where that element is among its competing phases. In our tests, the formation energies of CoSb, Co₂P, Zr₂Co, HfCo₂, FeGe, FeSi and Cr₃Si lay about 0.1 to 0.2 eV per atom above measured ones, but those of Pt's alloys with Cr or Fe (CrPt₃, FePt, FePt₃ and Fe₃Pt) lay about as far below.", "r²SCAN can give a metal moments that are too large, or that the real one lacks, and can choose the wrong order."], "values": {"formation_energy_eV_per_atom": -0.029, "energy_above_hull_meV_per_atom": 92, "cohesive_energy_eV_per_atom": 5.05, "band_gap_eV": 0.0, "states_at_fermi_level_per_eV_per_atom": 0.95, "unenhanced_sommerfeld_coefficient_mJ_per_K2_per_mol_of_atoms": 2.25, "density_g_per_cm3": 13.86, "volume_Å3_per_atom": 12.49, "magnetic_order": "ferromagnetic", "kind_of_order_is_decided_in_this_method": true, "net_moment_μB_per_formula_unit": 3.11, "formation_energy_with_spin_orbit_eV_per_atom": -0.026, "band_gap_with_spin_orbit_eV": 0.0, "states_at_fermi_level_with_spin_orbit_per_eV_per_atom": 0.98, "dimensions_of_bonding": 3, "is_polar": false, "nearest_neighbours_Å": {"Ni–Ni": 2.45, "Co–Ni": 2.52, "Ni–Pt": 2.53}, "neighbours": {"Co": "3 Ni (2 at 2.52 and 1 at 2.55 Å), 5 Pt (4 at 2.62 and 1 at 2.63 Å) and 4 Co (2 at 2.62 and 2 at 2.64 Å) [anticuboctahedron]", "Ni": "6 Ni (2 at 2.45, 2 at 2.64 and 2 at 2.79 Å), 3 Co (2 at 2.52 and 1 at 2.55 Å) and 3 Pt (1 at 2.53 and 2 at 2.57 Å) [cuboctahedron]", "Pt": "3 Ni (1 at 2.53 and 2 at 2.57 Å), 5 Co (4 at 2.62 and 1 at 2.63 Å) and 4 Pt (2 at 2.64 and 2 at 2.77 Å) [anticuboctahedron]"}, "lowest_mixture_of_other_formulas": [{"formula": "Co2NiPt", "space_group": "Cmcm", "share_of_atoms": 0.667, "formation_energy_eV_per_atom": -0.117, "structure_is_from": "our own calculations"}, {"formula": "NiPt", "space_group": "P4/mmm", "share_of_atoms": 0.333, "formation_energy_eV_per_atom": -0.132, "structure_is_from": "the Materials Project"}], "energy_above_that_mixture_meV_per_atom": 92}, "structure": {"cell": {"a": 4.518, "b": 2.64, "c": 6.478, "beta": 104.05}, "sites": [["Co", "2e", 0.0316, 0.25, 0.332], ["Ni", "2e", 0.2262, 0.25, 0.9934], ["Pt", "2e", 0.4729, 0.25, 0.6822]], "relaxed_in": "r²SCAN", "before_relaxation": {"source": "a calculated one from the Alexandria database", "space_group": "P2_1/m", "cell": {"a": 4.52, "b": 2.677, "c": 6.562, "beta": 104.51}, "sites": [["Co", "2e", 0.0268, 0.25, 0.3324], ["Ni", "2e", 0.2303, 0.25, 0.9923], ["Pt", "2e", 0.4754, 0.25, 0.6802]]}}, "notes_on_the_results": {"notes": ["Another structure of this formula, one from Alexandria in space group Imm2, lies 67 meV per atom below the crystal. That structure has a formation energy of −0.097 eV per atom and 12.4 Å³ per atom, and is listed with 3 atoms in its primitive cell. On its own mesh of k-points, that structure's gap is zero in r²SCAN."]}, "run_times": {"relaxation_and_ground_state": ["The learned potential PET-OMat, first guess at the structure, which DFT may not use (6 atoms): 14 s on 4 vCPUs (AMD EPYC).", "r²SCAN single point, 12 runs (6 atoms): from 7 s (120 k-points, spin-polarised) to 28 s (560 k-points, spin-polarised, light settings) on 4 vCPUs (AMD EPYC), summing to 2.9 min.", "r²SCAN single point, 18 runs (spin-polarised): from 6 s (12 atoms, 300 k-points, light settings) to 50 s (12 atoms, 320 k-points, light settings) on 16 vCPUs, summing to 5.2 min.", "r²SCAN relaxation, 7 runs (spin-polarised): from 14 s (6 atoms, 490 k-points, 6 steps) to 2.5 min (12 atoms, 245 k-points, 18 steps) on 16 vCPUs (AMD EPYC), summing to 4.8 min.", "r²SCAN single point (6 atoms, 560 k-points, spin-polarised, light settings): 59 s on 4 vCPUs (AMD EPYC).", "r²SCAN single point, 3 runs (12 atoms, spin-polarised, light settings): from 39 s (320 k-points) to 7.2 min (280 k-points) on 16 vCPUs, summing to 14 min.", "r²SCAN single point with band energies, 2 runs (6 atoms, 1,144 k-points, spin-polarised): 12 s (bands at 386 k-points) and 13 s (bands at 385 k-points) on 16 vCPUs (AMD EPYC).", "r²SCAN single point with density of states (6 atoms, 252 k-points, 2,016-point k-mesh for the density of states, spin-polarised): 7 s on 16 vCPUs (AMD EPYC).", "r²SCAN+SOC single point with density of states (6 atoms, 252 k-points, 2,016-point k-mesh for the density of states): 81 s on 16 vCPUs (Intel Xeon).", "Together these used 7.1 vCPU-hours."]}}